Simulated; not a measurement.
{"formula": "La4BiSb2P", "space_group": "P2/m", "property": "relaxed structure and formation energy", "method": {"name": "r²SCAN+rVV10", "program": "dft"}, "notes": ["A learned potential took the relaxation's first steps, and DFT finished it. No distortion of lower symmetry was looked for, except any that an order of spins or orbitals brings, so the crystal may be unstable against one.", "The values with spin–orbit coupling rest on a further run, with no atom moved. All the others leave it out.", "The hull is built from a list of measured and predicted phases of these elements, in the same method. Most of those were relaxed by a learned potential and then loosely by DFT, which in a few left the potential's cell as it was.", "Without spin–orbit coupling, which lowers free atoms of Tl, Pb, Bi and Po, the cohesive energy is too high.", "The states at the Fermi level are averaged over about 0.1 eV.", "A label such as La1 counts that element's sites, in the structure's order.", "Our list of phases has no other structure of this formula, so none was compared."], "structure": {"cell": {"a": 7.883, "b": 4.543, "c": 7.898, "beta": 109.38}, "sites": [["La", "2m", 0.2379, 0, 0.7354], ["La", "2n", 0.2453, 0.5, 0.26], ["Bi", "1a", 0, 0, 0], ["Sb", "1e", 0.5, 0.5, 0], ["Sb", "1g", 0.5, 0, 0.5], ["P", "1f", 0, 0.5, 0.5]], "relaxed_in": "r²SCAN+rVV10", "before_relaxation": {"source": "a calculated one from the Alexandria database", "space_group": "P2/m", "cell": {"a": 7.897, "b": 4.553, "c": 7.92, "beta": 109.34}, "sites": [["La", "2m", 0.2373, 0, 0.7342], ["La", "2n", 0.245, 0.5, 0.2613], ["Bi", "1a", 0, 0, 0], ["Sb", "1e", 0.5, 0.5, 0], ["Sb", "1g", 0.5, 0, 0.5], ["P", "1f", 0, 0.5, 0.5]]}}, "values": {"formation_energy_eV_per_atom": -1.496, "energy_above_hull_meV_per_atom": 45, "cohesive_energy_eV_per_atom": 5.07, "band_gap_eV": 0.0, "states_at_fermi_level_per_eV_per_atom": 0.07, "unenhanced_sommerfeld_coefficient_mJ_per_K2_per_mol_of_atoms": 0.16, "density_g_per_cm3": 6.47, "volume_Å3_per_atom": 33.35, "magnetic_order": "none", "formation_energy_with_spin_orbit_eV_per_atom": -1.499, "band_gap_with_spin_orbit_eV": 0.0, "states_at_fermi_level_with_spin_orbit_per_eV_per_atom": 0.09, "dimensions_of_bonding": 3, "is_polar": false, "nearest_neighbours_Å": {"La–P": 3.13, "La–Sb": 3.2, "La–Bi": 3.24}, "neighbours": {"La1": "2 P at 3.13 Å, 3 Sb (1 at 3.21 and 2 at 3.31 Å) and 1 Bi at 3.24 Å", "La2": "1 P at 3.13 Å, 3 Sb (2 at 3.20 and 1 at 3.31 Å) and 2 Bi at 3.24 Å", "Bi": "6 La at 3.24 Å [octahedron, angles 87 to 93°]", "Sb1": "6 La at 3.31 Å [octahedron, angles 87 to 93°]", "Sb2": "6 La (4 at 3.20 and 2 at 3.21 Å) [octahedron, angles 87 to 93°]", "P": "6 La at 3.13 Å [PLa₆ octahedron]"}, "lowest_mixture_of_other_formulas": [{"formula": "LaSb", "space_group": "Fm-3m", "share_of_atoms": 0.5, "formation_energy_eV_per_atom": -1.52, "structure_is_from": "the Materials Project"}, {"formula": "LaBi", "space_group": "Fm-3m", "share_of_atoms": 0.25, "formation_energy_eV_per_atom": -1.305, "structure_is_from": "the Materials Project"}, {"formula": "LaP", "space_group": "Fm-3m", "share_of_atoms": 0.25, "formation_energy_eV_per_atom": -1.819, "structure_is_from": "the Materials Project"}], "energy_above_that_mixture_meV_per_atom": 45}, "notes_on_the_results": {"notes": ["The formation energy is relative to double hcp La, rhombohedral Bi, rhombohedral Sb and black P (measured enthalpies usually start from red P or else from white P, which lies higher).", "No lower state came from starting with parallel spins.", "It has no gap, as the valence and conduction bands overlap, by at least 0.25 eV.", "With spin–orbit coupling it has no gap, as the valence and conduction bands overlap by at least 0.46 eV. Without it there is none, as they overlap by at least 0.25 eV. The two overlaps come from different k-points, so a change in them needn't all be the coupling's."], "on_the_method": {"known_error": "On compounds with a large volume per atom in our tests, it missed measured formation enthalpies by 0.06 eV per atom and volumes by 1.7% on average. Its competing phases and elements may have used any of our builds. Put on one zero, their energies agreed within 0.13 meV per atom in nine of ten, but about one magnetic run in fifty ended in another state."}}, "run_times": {"relaxation_and_ground_state": ["The learned potential PET-MAD, first guess at the structure, which DFT may not use (8 atoms): 12 s on 4 vCPUs (AMD EPYC).", "r²SCAN+rVV10 single point, 2 runs (8 atoms): 14 s (32 k-points, spin-polarised) and 14 s (120 k-points, light settings) on 4 vCPUs.", "r²SCAN+rVV10 single point, 3 runs (8 atoms): from 7 s (120 k-points, spin-polarised, light settings) to 12 s (336 k-points) on 16 vCPUs (AMD EPYC), summing to 27 s.", "r²SCAN+rVV10 relaxation (8 atoms, 128 k-points, 4 steps): 14 s on 16 vCPUs (AMD EPYC).", "r²SCAN+rVV10 single point with band energies, 2 runs (8 atoms, 168 k-points): 10 s (bands at 10 k-points) and 14 s (bands at 249 k-points) on 16 vCPUs.", "r²SCAN+rVV10 single point with density of states (8 atoms, 80 k-points, 640-point k-mesh for the density of states): 20 s on 16 vCPUs (AMD EPYC).", "r²SCAN+rVV10+SOC single point with density of states (8 atoms, 80 k-points, 640-point k-mesh for the density of states): 47 s on 16 vCPUs (AMD EPYC).", "r²SCAN+rVV10+SOC single point with band energies (8 atoms, 80 k-points, bands at 14 k-points): 17 s on 16 vCPUs (AMD EPYC).", "Together these used 42 vCPU-minutes."]}}